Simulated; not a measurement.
{"formula": "Ba2YCu3O7", "space_group": "Pmmm", "property": "relaxed structure and ground state", "method": {"name": "LDA", "program": "dft", "in_general": "The crystal is relaxed with density functional theory in a plane-wave PAW code, using LDA, the local density approximation, with spin. DFT starts from a learned potential's guess (PET-MAD or PET-OMat) where that lies near the starting structure, and from the starting structure too where the guess goes far. A few collinear magnetic orders are tried wherever a moment survives, and the relaxation keeps the starting symmetry unless such an order lowers it. All this is at 0 K, for perfectly ordered crystals, without zero-point energy, spin–orbit coupling, a Hubbard U or long-range dispersion forces.", "caveats": ["Its PAW files were made for PBE, and in tests two programs' LDA formation energies typically differed by 0.01 eV per atom, and by 0.02 in oxides."]}, "values": {"volume_Å3_per_atom": 12.48, "density_g_per_cm3": 6.82, "formation_energy_eV_per_atom": -2.149, "band_gap_eV": 0.0, "magnetic_order": "none"}, "structure": {"cell": {"a": 3.75, "b": 3.815, "c": 11.336}, "sites": [["Ba", "2q", 0, 0, 0.3188], ["Y", "1a", 0, 0, 0], ["Cu", "1h", 0.5, 0.5, 0.5], ["Cu", "2t", 0.5, 0.5, 0.1495], ["O", "1d", 0.5, 0, 0.5], ["O", "2r", 0, 0.5, 0.1231], ["O", "2s", 0.5, 0, 0.124], ["O", "2t", 0.5, 0.5, 0.3379]], "relaxed_in": "LDA", "starting_structure": "a measured one from the Crystallography Open Database", "before_relaxation": {"space_group": "Pmmm", "cell": {"a": 3.814, "b": 3.881, "c": 11.639}, "sites": [["Ba", "2q", 0, 0, 0.3173], ["Y", "1a", 0, 0, 0], ["Cu", "1h", 0.5, 0.5, 0.5], ["Cu", "2t", 0.5, 0.5, 0.1455], ["O", "1d", 0.5, 0, 0.5], ["O", "2r", 0, 0.5, 0.1225], ["O", "2s", 0.5, 0, 0.123], ["O", "2t", 0.5, 0.5, 0.3412]]}}, "measured": ["Measured at an unlisted temperature: a = 3.814 Å, b = 3.881 Å and c = 11.639 Å (Capponi et al., Europhysics Letters (EPL), 1987; COD 1001455). The relaxed volume is 5.9% smaller. In the measured cell, the relaxed fractional coordinates put every atom within 0.05 Å of its measured place."], "notes_on_the_results": {"notes": ["Relaxed Ba₂YCu₃O₇: space group Pmmm, 13 atoms in the primitive cell, 12.48 Å³ per atom, 6.82 g/cm³", "Neighbours: Ba has 10 O at 2.68 to 2.93 Å. Y has 8 O (4 at 2.34 and 4 at 2.36 Å) [YO₈ cube]. Cu1 has 4 O (2 at 1.84 and 2 at 1.91 Å) [CuO₄ square]. Cu2 has 5 O (2 at 1.90, 2 at 1.93 and 1 at 2.14 Å) [CuO₅ square pyramid]. O1 has 2 Cu at 1.91 Å (180° apart) and 4 Ba at 2.78 Å. O2 and O3 have 2 Cu at 1.90 to 1.93 Å (162 to 163° apart), 2 Y at 2.34 to 2.36 Å and 2 Ba at 2.90 to 2.93 Å. O4 has 2 Cu at 1.84 and 2.14 Å (180° apart) and 4 Ba at 2.68 Å. The shortest Y–Cu distance is 3.17 Å, Ba–Cu 3.29 Å, Cu–Cu 3.39 Å, Ba–Y 3.61 Å, Ba–Ba 3.75 Å and Y–Y 3.75 Å.", "Formation energy: −2.149 eV per atom, from bcc Ba (space group Im-3m), hcp Y (space group P6_3/mmc), fcc Cu (space group Fm-3m) and O₂ molecules.", "Magnetism: no moments. No lower state came from starting with parallel or opposed spins.", "Band gap (LDA): none, so it is a metal. The density of states at the Fermi level, averaged over about 0.1 eV, is 0.27 per eV per atom."]}, "run_times": {"this_calculation": ["LDA single point, 19 runs: from 11 s (13 atoms, 120 k-points, light settings) to 39 s (26 atoms, 64 k-points, spin-polarised, light settings) on 4 vCPUs, summing to 6.5 min.", "LDA relaxation (13 atoms, 270 k-points, 6 steps): 8 s on 16 vCPUs (AMD EPYC).", "LDA single point with band energies (13 atoms, 270 k-points, bands at 249 k-points): 7 s on 16 vCPUs (AMD EPYC).", "Together these used 30 vCPU-minutes."]}}